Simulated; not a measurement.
{"formula": "Na2Y2PaS6", "space_group": "C2/m", "property": "orbital make-up of the electronic states", "method": {"name": "r²SCAN+rVV10, with Löwdin's projections of the states", "program": "our DFT code", "known_error": "In our tests on 61 crystals, our DFT code and VASP agreed within 0.05 eV on a centre and 1 point on a share nine times in ten, but another choice of orbitals often changes a share by 10 to 60% of itself, and typically moves a centre by 0.1 eV, or by 0.3 for an early metal's d and 0.7 for a metal's p."}, "notes": ["Our DFT code projects the states on free atoms' orbitals, made orthogonal by Löwdin's method, and our own script averages over energy, so counts and shares are approximate.", "A shell's centre is the mean energy of the middle 80% of its filled states, over all its element's atoms, and its marks are the means around their 10% and 90% points. Its count includes its share of the bonds, so a formally empty shell has one too.", "In reality the 5f states of Pa are much changed by spin–orbit coupling and by correlation, which are left out, so their figures are only a rough guide.", "The shares of the highest filled and the lowest empty state are means over any states that are degenerate with them. Those within 0.3 eV can differ, since a flatter band nearby can outweigh that state.", "The rest of the states lies in shells that aren't named, such as most elements' outer s, or in no orbital, as between the atoms. Most metals' empty p shells aren't projected on, so their neighbours' counts and shares take in part of that weight.", "The d shells of Y and Pa are wide enough to take in part of the neighbours' states, so their weight in the filled states can be too high.", "The remaining notes are on the crystal's structure and ground state.", "Few compounds of Pa have been made, so a missing competing phase is likelier than usual.", "A partly filled 5f shell has several states in r²SCAN, and a calculation can end in one that is up to 0.1 eV per atom above the lowest, with another gap and another ranking of the magnetic orders.", "r²SCAN puts the filled 5f levels of protactinium too high and the empty ones too low, so the real gap may be much wider than r²SCAN's.", "With spin–orbit coupling a gap in r²SCAN+rVV10 is usually too narrow, so it needn't be nearer the real one than the gap without.", "r²SCAN+rVV10 can choose the wrong magnetic order, or give one to a crystal that really has none."], "caution": "The crystal's structure or ground state is in some doubt; see the notes after the results.", "structure": {"cell": {"a": 6.922, "b": 11.965, "c": 6.951, "beta": 109.38}, "sites": [["Na", "4g", 0, 0.1685, 0], ["Y", "4h", 0, 0.3346, 0.5], ["Pa", "2c", 0, 0, 0.5], ["S", "4i", 0.2531, 0, 0.2729], ["S", "8j", 0.2393, 0.1679, 0.7263]], "relaxed_in": "r²SCAN+rVV10", "starting_structure": "a calculated one from the Alexandria database"}, "values": {"filled_shells": {"Y 4d": {"electrons_per_atom": 1.7, "centre_eV": null, "lower_mark_eV": null, "upper_mark_eV": -3.1}, "Pa 6d": {"electrons_per_atom": 2.4, "centre_eV": null, "lower_mark_eV": null, "upper_mark_eV": -3.5}, "Pa 5f": {"electrons_per_atom": 1.8, "centre_eV": -1.36, "lower_mark_eV": -3.6, "upper_mark_eV": 0.0}, "S 3p": {"electrons_per_atom": 4.7, "centre_eV": -3.61, "lower_mark_eV": -4.8, "upper_mark_eV": -2.6}}, "shares_within_0.3_eV_of_the_valence_band_top_percent": {"Pa 5f": 95, "Y 4d": 3, "S 3p": 1, "the rest": 1}, "shares_within_0.3_eV_of_the_conduction_band_bottom_percent": {"Pa 5f": 38, "Y 4d": 36, "Pa 6d": 11, "S 3p": 8, "the rest": 8}, "shares_of_the_highest_filled_state_percent": {"Pa 5f": 99}, "shares_of_the_lowest_empty_state_percent": {"Y 4d": 49, "Pa 6d": 29, "S 3p": 12, "the rest": 11}, "other_spins_edge_below_the_valence_band_top_eV": 2.28, "other_spins_edge_above_the_conduction_band_bottom_eV": 0.11, "top_and_bottom_have_opposite_spins": false}, "ground_state": {"method": "r²SCAN+rVV10", "program": "our DFT code", "energy_above_hull_meV_per_atom": 46, "magnetic_order": "ferromagnetic", "kind_of_order_is_decided_in_this_method": false}, "notes_on_the_results": {"notes": ["Part of Y 4d lies far down, among the s bands, which pull its lower mark down to −13.0 eV, and can pull its centre too, which comes out at −4.84 eV, so neither is given as a value.", "Part of Pa 6d lies far down, among the s bands, which pull its lower mark down to −13.5 eV, and can pull its centre too, which comes out at −5.76 eV, so neither is given as a value.", "Energies are from the valence-band top, and states are counted down to −12 eV, or −17 for Y 4d, Pa 6d and S 3p. A shell may have gaps between its marks, so its centre is a mean and needn't be a level. Weight in a distant band can pull a mark far out, and the centre too.", "The remaining notes are on the crystal's structure and ground state.", "The ground state's moments on protactinium are the spins alone, without the orbital moments that spin–orbit coupling brings. The real moments on protactinium, and their order, may be quite different, or they may vanish.", "The magnetic order is undecided, since the lowest states are too close to rank with confidence.", "The gap depends on the order: in r²SCAN+rVV10 and on the same k-points, another state, with opposed spins and no net moment, has a gap that is 0.06 eV wider."]}, "run_times": {"this_property": ["Our DFT code, r²SCAN+rVV10 single point with density of states (11 atoms, 5×5×5 k-mesh, 900-point k-mesh for the density of states, spin-polarised): 86 s on 16 vCPUs (Intel Xeon)."]}}